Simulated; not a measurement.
{"formula": "Rb3PtP2", "space_group": "C2/c", "property": "Bader charges", "method": {"name": "r²SCAN+rVV10, with Bader's analysis of the density", "program": "our DFT code", "known_error": "In our tests on over 100 crystals, our DFT code's and VASP's mean charges of an element differed by 0.01 e in the median, and by about 0.3 e at most, in perchlorates, where our DFT code's match a calculation with all the electrons."}, "notes": ["A Bader charge is not an oxidation state: in a salt it's usually smaller, and in an alloy it also counts how the atoms share the space.", "Our own script averages the atoms' charges, and gives any maximum of the density on a bond between two like atoms of a non-metal or metalloid to those atoms.", "Electrons between the atoms, as in an electride, count as an atom's unless the density has a maximum there.", "The values leave out spin–orbit coupling."], "structure": {"cell": {"a": 10.055, "b": 10.011, "c": 7.414, "beta": 91.75}, "sites": [["Rb", "4e", 0, 0.1101, 0.25], ["Rb", "8f", 0.1706, 0.4367, 0.481], ["Pt", "4e", 0, 0.7681, 0.25], ["P", "8f", 0.2127, 0.2363, 0.8606]], "relaxed_in": "r²SCAN+rVV10", "starting_structure": "a calculated one from the Alexandria database"}, "values": {"mean_charges_e": {"Rb": 0.74, "Pt": -0.87, "P": -0.68}, "mean_basin_volumes_Å3": {"Rb": 29.6, "Pt": 37.6, "P": 30.1}}, "ground_state": {"method": "r²SCAN+rVV10", "program": "our DFT code", "energy_above_hull_meV_per_atom": 53, "magnetic_order": "none"}, "run_times": {"this_property": ["Our DFT code, r²SCAN+rVV10 single point with Bader charges (12 atoms, 240 k-points): 21 s on 16 vCPUs (Intel Xeon)."]}}